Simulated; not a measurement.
{"formula": "RhBi2", "space_group": "P2_1/c", "property": "electric field gradients and quadrupole couplings", "method": {"name": "r²SCAN", "program": "dft", "known_error": "In our tests on 74 crystals, 83 quadrupole couplings of various elements lay typically 10% from the measured ones, and within 25% four times in five, though small ones can be far off."}, "notes": ["The gradients are for atoms at rest. Vzz is the tensor's principal value of largest size. A coupling is the size of eQVzz/h, for the isotope's tabulated quadrupole moment Q (Stone, IAEA, INDC(NDS)-0833, 2021, and for Bi arXiv:2503.19488). A site's number counts its element's sites in the structure's order. The gradients are calculated with harder PAW data than usual, which can change the gradients at elements other than Bi by about a tenth.", "Spin–orbit coupling is left out, which can move the gradients at and beside Bi. In our tests it moved some heavy elements' by next to nothing, and Bi's in Bi₂Se₃ by over half."], "caution": "Some of these results are doubtful; see the notes after them.", "structure": {"cell": {"a": 6.95, "b": 6.859, "c": 7.005, "beta": 117.03}, "sites": [["Rh", "4e", 0.2289, -0.0009, 0.2148], ["Bi", "4e", 0.1532, 0.1419, 0.8294], ["Bi", "4e", 0.3532, 0.6406, 0.1284]], "relaxed_in": "r²SCAN", "starting_structure": "a measured one from the Crystallography Open Database"}, "values": {"sites": {"Rh": {"Vzz_1e21_V_per_m2": 3.63, "asymmetry": 0.68}, "Bi1": {"Vzz_1e21_V_per_m2": -44.3, "asymmetry": 0.62, "Vzz_axis": "at 36° to its shortest bond (to Rh)", "isotope": "209Bi", "quadrupole_coupling_size_MHz": 452, "highest_NQR_line_MHz": 72.9}, "Bi2": {"Vzz_1e21_V_per_m2": -27.4, "asymmetry": 0.59, "Vzz_axis": "towards a neighbouring Rh", "isotope": "209Bi", "quadrupole_coupling_size_MHz": 280, "highest_NQR_line_MHz": 45.3}}}, "ground_state": {"method": "r²SCAN", "program": "dft", "energy_above_hull_meV_per_atom": 0, "magnetic_order": "none"}, "notes_on_the_results": {"notes": ["By Löwdin's projections, Bi1's p orbital along the axis of Vzz holds 1.14 electrons, and the two across it 0.99 each on average; Bi2's p orbital along the axis of Vzz holds 1.12 electrons, and the two across it 1.02 each on average. These counts move charge from anions to cations, so they compare only between sites with like neighbours, and to about 0.03 electron. In our tests an imbalance of under 0.2 electron followed the gradient poorly.", "At Rh, a coarser mesh of k-points may change the gradient by up to a quarter, or by 0.04 × 10²¹ V/m² where it is small.", "The remaining notes are on the crystal's structure and ground state.", "Spin–orbit coupling takes the ground state's density of states at the Fermi level from 0.17 to 0.11 per eV per atom."]}, "run_times": {"this_property": ["r²SCAN single point with electric field gradients, 2 runs (12 atoms, 800 eV cutoff): 39 s (7×7×7 k-mesh) and 98 s (672 k-points) on 16 vCPUs (AMD EPYC).", "r²SCAN single point (12 atoms, 7×7×7 k-mesh): 24 s on 16 vCPUs (AMD EPYC).", "Together these used 43 vCPU-minutes."]}}